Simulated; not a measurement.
{"formula": "SrYCuTe3", "space_group": "Pnma", "property": "effective masses", "method": {"name": "r²SCAN+rVV10 without spin–orbit coupling or phonons, as the bare bands' conductivity masses, averaged over each edge's carriers at 300 K", "program": "The DFT code and BoltzTraP2 26.3.1", "known_error": "In our tests against HSE06 with spin–orbit coupling, r²SCAN's mean masses were 8% off for the electrons of 12 semiconductors and 13% off for the holes of nine, which were mostly too light."}, "notes": ["A carrier's mass is the harmonic mean over directions.", "The distance to the next band is the least at one k-point, among the states within 0.1 eV of the edge.", "Spin–orbit coupling on its heavy atoms can change the masses markedly.", "The remaining notes are on the crystal's structure and ground state.", "r²SCAN+rVV10 puts Cu's and Ag's filled d levels too high, so such a compound's gap is typically 0.6 to 1.1 eV too narrow, and can close.", "With spin–orbit coupling a gap in r²SCAN+rVV10 is usually too narrow, so it needn't be nearer the real one than the gap without."], "caution": "The crystal's structure or ground state is in some doubt; see the notes after the results.", "values": {"electron_mass_mₑ": 0.54, "electron_masses_by_direction_mₑ": {"along b": 0.29, "along c": 0.9, "along a": 0.97}, "electron_density_of_states_mass_mₑ": 0.64, "effective_density_of_conduction_states_at_300_K_per_cm3": 1.3e+19, "conduction_bottom_at": "Γ", "distance_to_the_next_conduction_band_eV": 0.21, "hole_mass_mₑ": 0.56, "hole_masses_by_direction_mₑ": {"along b": 0.34, "along a": 0.65, "along c": 1.2}, "hole_density_of_states_mass_mₑ": 0.74, "effective_density_of_valence_states_at_300_K_per_cm3": 1.6e+19, "valence_top_at": "Γ", "distance_to_the_next_valence_band_eV": 0.01}, "structure": {"cell": {"a": 11.339, "b": 4.322, "c": 14.416}, "sites": [["Sr", "4c", 0.229, 0.25, 0.0036], ["Y", "4c", 0.4812, 0.25, 0.2454], ["Cu", "4c", 0.2596, 0.25, 0.721], ["Te", "4c", 0.0825, 0.25, 0.6049], ["Te", "4c", 0.2344, 0.25, 0.3288], ["Te", "4c", 0.4491, 0.25, 0.6132]], "relaxed_in": "r²SCAN+rVV10", "starting_structure": "a calculated one from the Open Quantum Materials Database"}, "ground_state": {"method": "r²SCAN+rVV10", "program": "dft", "energy_above_hull_meV_per_atom": 0, "magnetic_order": "none"}, "notes_on_the_results": {"notes": ["The remaining notes are on the crystal's structure and ground state.", "The ground state's band edges weren't searched for again with spin–orbit coupling, so its gap with that may be too wide."]}, "run_times": {"this_property": ["r²SCAN+rVV10 single point with band energies, 6 runs (24 atoms, 40 k-points): from 23 s (bands at 24 k-points) to 3.1 min (bands at 176 k-points) on 16 vCPUs (Intel Xeon), summing to 9.8 min.", "BoltzTraP2, band interpolation and Boltzmann transport (24 atoms, 9 bands, 486 irreducible k-points): 7 s on 4 vCPUs (AMD EPYC).", "Together these used 2.6 vCPU-hours."]}}